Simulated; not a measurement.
{"formula": "CuNi4InSe8", "space_group": "F-43m", "property": "plasma frequency and Fermi velocity", "method": {"name": "r²SCAN", "program": "The DFT code and BoltzTraP2 26.3.1", "known_error": "In our tests on 28 metals, its plasma frequencies missed the measured ones by 13% in the median and were mostly too high, most of all in the magnets Fe and FeSn, at 1.7 and 2.6 times the measured."}, "notes": ["BoltzTraP2 interpolated the bands from 35 irreducible k-points. The sums over the Fermi surface are at 300 K, without spin–orbit coupling. The plasma frequency is Drude's, unscreened. All electrons are taken to have one mean free path λ, which isn't calculated. Correlations that make electrons heavier are left out.", "These are the figures of the magnetic order that is given, and can change much with that order.", "The remaining notes are on the crystal's structure and ground state.", "Without a U, r²SCAN can turn an insulating sulfide or selenide with moments into a metal, as r²SCAN did GaV₄S₈ in our tests, though most such metals had no gap in HSE06 either.", "r²SCAN can give a metal moments that are too large, or that the real one lacks, and can choose the wrong order."], "caution": "The crystal's structure or ground state is in some doubt; see the notes after the results.", "values": {"plasma_frequency_eV": 2.52, "rms_fermi_velocity_1e5_m_per_s": 3.7, "resistivity_times_mean_free_path_1e-16_ohm_m2": 29.9, "spin_polarisation_of_current_percent": 100}, "structure": {"cell": {"a": 10.366}, "sites": [["Cu", "4a", 0, 0, 0], ["Ni", "16e", 0.6278, 0.6278, 0.6278], ["In", "4c", 0.25, 0.25, 0.25], ["Se", "16e", 0.3918, 0.3918, 0.3918], ["Se", "16e", 0.8644, 0.8644, 0.8644]], "relaxed_in": "r²SCAN", "starting_structure": "a calculated one from the Open Quantum Materials Database"}, "ground_state": {"method": "r²SCAN", "program": "dft", "energy_above_hull_meV_per_atom": 51, "magnetic_order": "ferromagnetic"}, "notes_on_the_results": {"notes": ["The mean plasma frequency is 2.52 eV for the majority spin and 0.02 eV for the minority spin, which add in squares. In these sums the two spins have 0.35 and 0.00 states per eV and atom. With one relaxation time, the current's spin polarisation is 100%, in favour of the majority spin.", "The remaining notes are on the crystal's structure and ground state.", "The Ni ions lie on a symmetry axis and, by a rough count from the net moment, may have their d level partly filled, and no run started from a Jahn–Teller distortion that alternates from ion to ion. So r²SCAN could have missed a gap that needs such a distortion, or an order of the orbitals or charges."]}, "run_times": {"this_property": ["r²SCAN single point with band energies, 3 runs (14 atoms, 432 k-points, spin-polarised): from 32 s (bands at 20 k-points) to 4.4 min (bands at 320 k-points) on 16 vCPUs, summing to 5.5 min.", "BoltzTraP2, band interpolation and Boltzmann transport, 2 runs (14 atoms, 17 bands): 4 s (20 irreducible k-points) and 4 s (35 irreducible k-points) on 4 vCPUs (Intel Xeon).", "Together these used 89 vCPU-minutes."]}}